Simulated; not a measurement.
{"property": "capture of carriers at a defect's level", "host": "α-Al₂O₃", "formula": "Al2O3", "space_group": "R-3c", "defect": "N on a site of O next to Si on a site of Al", "symbol": "N_O–Si_Al", "level": "(-1/-2)", "method": "Every value is calculated by DFT, and not measured, in our plane-wave PAW DFT code. Each is under its method's name: the screened hybrid HSE06; DD-r²SCAN, which is r²SCAN with a share of 1/ε∞ = 0.322 of unscreened exact exchange; the middle-range hybrid HISS; or plain r²SCAN, whose gap is too narrow. The cell has 190 sites, on r²SCAN's lattice, with one mean-value k-point and smooth cutoffs centred on 510 eV (HSE06 and HISS) and 540 eV (DD-r²SCAN and r²SCAN). Each charge's start came from a search of many sites, shapes and spins in r²SCAN and HSE06, on an earlier build. HSE06 relaxed those starts. To find two states that a downhill path joins, one charge's structure is then given the other charge and relaxed. Each method relaxed both states at those spins, and followed each along the line through the minima, with closed shells kept unpolarised. Lower electronic states were searched for at both minima's structures, and not at the other points. The points take a looser SCF tolerance than the default, which moved a test's energy by under 0.2 meV. Where the carrier leaves its orbital on the defect, the difference of the two curves is extended as a straight line. Levels have Kumagai and Oba's correction (Phys. Rev. B 89, 195205), and count from that method's own band edges. The ions beyond the cell are added, as a second vibration that a point charge displaces, to the relaxation energies, Huang–Rhys factors, light, barriers and cross-sections. Cross-sections follow Alkauskas, Yan and Van de Walle (Phys. Rev. B 90, 075202), on each method's anharmonic curves. All take HSE06's electron–phonon coupling with the bands within 26 meV of the edge, uncorrected for the cell's charge, and a point charge's Sommerfeld factor at HSE06's harmonic mean mass. That analysis is by our own code. There is no spin–orbit coupling, dispersion term, vibrational entropy or narrowing of the gap by vibrations.", "lab_check": {"result": "This kind missed most of the marks that were set before it was compared with measurements. Only its levels passed. The figures are HSE06's, mostly for Si, Ge and GaN, and no gate oxide or silicon nitride was checked.", "levels": "Passed in HSE06 and DD-r²SCAN, and missed in the other two. 55 of 57 were found, and missed by 0.13 eV on average (10% of the gap), and by up to 0.67. DD-r²SCAN's missed by 0.13, HISS's by 0.18 and r²SCAN's by 0.28. Differences within a host missed by 0.14 eV, which is 90% of their mean size, though those over 0.2 eV had the right sign in 93% of pairs. The only three in oxides (Ga₂O₃ and ZnO) were all about 0.4 eV too shallow (34 to 71% of their depth). HSE06's gaps of GaN and AlN are 8% too narrow, and the other hybrids' 5 to 16% too wide. Oxides' gaps may be further off.", "relaxation_energies": "Missed. 20 were too large by 0.17 eV on average (53% of the measured mean), as an offset and not a factor, and the other hybrids' were larger still. In GaN about 0.07 eV of that comes from how the measured ones are defined. Changes within a host were good to 28%, and those over 0.1 eV had the right sign in 96% of pairs. Ten phonon energies were 37% too low, largely as they leave out the ions beyond the cell.", "light": "Missed. All 16 energies were too low, by 0.45 eV on average (17%; DD-r²SCAN's missed by 12% and HISS's by 11%) and by up to 1.3 in ZnO, though changes over 0.2 eV within a host all had the right sign. Ten widths in GaN were within 11% on average, but their order was unreliable.", "cross_sections": "Missed badly. 30 of 44 got a value. The 16 that release under three times their relaxation energy were off by a median factor of 10, and by up to 10⁵. The other 14 were off by a median factor of about 6,000, and by up to 10¹⁰ or more, nearly all too low, as were all 7 at attractive centres.", "barriers": "Missed. The cross-sections' own had a value for only 11, which missed by 0.02 eV on average, or as much as their size. Of the 16 classical barriers on the curves, 8 were under 0.1 eV, and the rest were 0.12 to 2.3 eV. So a high barrier or a small cross-section here doesn't show that the real capture is slow."}, "known_error": "A random sample, of 69 levels of 25 defects, was repeated in HSE06 in a cell about twice as large, at one k-point. In gaps over 2 eV the levels moved by 0.3% of the gap on average, the relaxation energies by 1.5% of their mean and the barriers by 5% of theirs. In narrower gaps those were 1.3%, 7% and 27%, the last mostly in a few cases. Cross-sections typically moved under twofold, but at worst by over 10⁵ (in Ge). By the later, fuller set of those repeats, about one in nine distances between the minima, and one in seven Huang–Rhys factors, moved by 10% or more. Searching 26 crossings in all coordinates changed their barriers by about 20% of their mean, and lowered 5 by over 0.1 eV. In a small cell, VASP's HSE06 repeated 172 sums of the two relaxation energies to 0.3% of their mean in the wider gaps, and to 0.5% in the narrower. In one more it ended in another electronic state, and was 55% higher. A barrier that rests on an extended curve is rough. Searching 61 defects again, with three times the random moves, found a lower state at 7 of their 183 stable charges (4%).", "definitions": "Q is the mass-weighted distance along the straight line from the higher charge's minimum (x = 0) to the lower's (x = 1). A charge's relaxation energy is its energy at the other's structure above its own minimum. Its phonon energy is from the cell's curvature along Q about that minimum, and its Huang–Rhys factor counts the phonons in its relaxation. A barrier on the curves is the least classical energy at which the two states meet, with the carrier at its band's edge. Tunnelling or a crossing off the line can make a real activation energy far lower, and a repulsive centre's field adds to it. Marcus's is (released − λ)²/4λ, for the mean relaxation energy λ, where the two are within twofold. A capture is inverted if it releases more than the final charge's relaxation energy. Light's energies are vertical ones, between the level and that band's edge. They're given where they lie in the gap and both charges keep the carrier on the defect, and don't show that it glows. A width is at half height, for a Gaussian. It takes one vibration along the line for all those in the cell, and so is narrower than they would give wherever soft and stiff ones both take part. A cross-section is for direct capture by many phonons alone, into one final structure, and is the coefficient over √(3kT/m), with the density-of-states mass. It leaves out capture through excited or hydrogen-like states, other vibrations, Auger capture and light, so a real one can be far larger. The carrier is taken to be in its band, though many oxides trap holes by themselves. A host's atom between the sites, with an empty site beside it, has sometimes just swung aside by about 1 Å, with its bonds whole. A small v is a vacancy.", "notes_with_values_in_HSE06_unless_they_name_another_method": ["Some of these results are doubtful; see the notes after them."], "band_gap_eV": {"HSE06": 8.11, "DD-r²SCAN": 10.15, "HISS": 9.45, "r²SCAN": 7.15}, "level_above_valence_band_eV": {"HSE06": 7.46, "DD-r²SCAN": 8.75, "HISS": 8.27, "r²SCAN": 6.83}, "distance_between_the_minima_u½Å": {"HSE06": 2.99, "DD-r²SCAN": 3.44, "HISS": 3.49, "r²SCAN": 3.0}, "longest_move_of_an_atom_Å": {"HSE06": 0.35, "DD-r²SCAN": 0.36, "HISS": 0.37, "r²SCAN": 0.35}, "part_of_each_relaxation_energy_from_ions_beyond_the_cell_eV": 0.39, "states": [{"charge": -1, "net_spin_μB": 1, "structure_in_HSE06": "One N lies on a 4-fold site of O, with 1 Si at 1.68 Å and 3 Al at 1.85 to 1.96 Å. One Si lies 0.33 Å from a 6-fold site of Al, with 1 N at 1.68 Å and 2 O at 1.76 Å. Those two atoms are 1.68 Å apart.", "relaxation_energy_eV": {"HSE06": 2.29, "DD-r²SCAN": 2.6, "HISS": 2.65, "r²SCAN": 2.28}, "phonon_energy_meV": {"HSE06": 44, "DD-r²SCAN": 43, "HISS": 43, "r²SCAN": 44}, "Huang_Rhys_factor": {"HSE06": 47.0, "DD-r²SCAN": 55.0, "HISS": 56.0, "r²SCAN": 46.0}}, {"charge": -2, "net_spin_μB": 0, "structure_in_HSE06": "One N lies on a 4-fold site of O, with 1 Si at 1.73 Å and 3 Al at 1.86 to 1.95 Å. One Si lies 0.35 Å from a 6-fold site of Al, with 1 N at 1.73 Å and 2 O at 1.80 to 1.88 Å. Those two atoms are 1.73 Å apart.", "relaxation_is_a_rough_one_from_an_extended_curve_in": "r²SCAN", "relaxation_energy_eV": {"HSE06": 1.63, "DD-r²SCAN": 1.95, "HISS": 2.0, "r²SCAN": 1.58}, "phonon_energy_meV": {"HSE06": 43, "DD-r²SCAN": 43, "HISS": 43, "r²SCAN": 43}, "Huang_Rhys_factor": {"HSE06": 32.0, "DD-r²SCAN": 40.0, "HISS": 41.0, "r²SCAN": 31.0}}], "electron_capture": {"reaction": "N_O–Si_Al(-1) + e⁻ → N_O–Si_Al(-2)", "centre": "repulsive", "energy_released_eV": {"HSE06": 0.65, "DD-r²SCAN": 1.4, "HISS": 1.18, "r²SCAN": 0.32}, "barrier_on_the_curves_eV": {"DD-r²SCAN": 0.07}, "Marcus's_barrier_eV": {"HSE06": 0.22, "DD-r²SCAN": 0.08, "HISS": 0.14, "r²SCAN": 0.33}, "absorbed_light_that_frees_the_carrier_eV": {"HSE06": 2.94, "DD-r²SCAN": 4.0, "HISS": 3.83, "r²SCAN": 2.6}, "direct_multiphonon_cross_section_at_300_K_cm²": {"HSE06": 7.6e-19, "DD-r²SCAN": 3.7e-16, "HISS": 2.6e-17, "r²SCAN": 7e-21}, "its_range_among_the_hybrids_in_decades": 2.7, "in_HSE06": {"coupling_eV_per_u½Å": 0.14, "coupling_taken_at": "N_O–Si_Al(-2)", "Sommerfeld_factor_at_300_K": 0.011, "coefficient_at_300_K_cm³_per_s": 1.4e-11, "cross_section_cm²": {"150 K": 9.9e-21, "450 K": 8.2e-18}, "its_activation_energy_near_300_K_eV": 0.16}}, "hole_capture": {"reaction": "N_O–Si_Al(-2) + h⁺ → N_O–Si_Al(-1)", "centre": "attractive", "energy_released_eV": {"HSE06": 7.46, "DD-r²SCAN": 8.75, "HISS": 8.27, "r²SCAN": 6.83}, "barrier_rests_on_an_extended_curve_in": "r²SCAN", "barrier_on_the_curves_eV": {"HSE06": "over 2.5", "DD-r²SCAN": "over 2.5", "HISS": "over 2.5", "r²SCAN": "over 2.5"}, "Marcus's_barrier_eV": {"HSE06": "over 2.5", "DD-r²SCAN": "over 2.5", "HISS": "over 2.5", "r²SCAN": "over 2.5"}, "emitted_light_eV": {"HSE06": 5.17, "DD-r²SCAN": 6.15, "HISS": 5.62, "r²SCAN": 4.55}, "its_width_at_0_K_eV": {"HSE06": 0.82, "DD-r²SCAN": 0.83, "HISS": 0.83, "r²SCAN": 0.81}, "doubts_on_the_cross_section": "In HSE06 the capture releases over three times its relaxation energy, where one vibration gives far too little, and other routes usually take over. An attractive centre often captures much faster through its hydrogen-like states.", "direct_multiphonon_cross_section_at_300_K_cm²": {"HSE06": "under 1e-24", "DD-r²SCAN": "under 1e-24", "HISS": "under 1e-24", "r²SCAN": "under 1e-24"}, "in_HSE06": {"coupling_eV_per_u½Å": 0.0093, "coupling_taken_at": "N_O–Si_Al(-2)", "Sommerfeld_factor_at_300_K": 31.0}}, "agreement_between_methods": {"the_level_lies": {"in the gap's upper half": "HSE06, DD-r²SCAN, HISS and r²SCAN"}, "the_lower_barrier_on_the_curves_is": {"the electron's": "HSE06, DD-r²SCAN, HISS and r²SCAN"}, "the_electron's_capture_is": {"not inverted": "HSE06, DD-r²SCAN, HISS and r²SCAN"}, "the_hole's_capture_is": {"inverted": "HSE06, DD-r²SCAN, HISS and r²SCAN"}, "range_of_λ_among_the_hybrids_as_percent_of_its_mean": 17}, "atoms_in_HSE06": {"orbital_that_takes_the_carrier": "By Löwdin's projections at x = 0.5 and one k-point, which can make like atoms differ, it has 52% on Si1 (mostly s), 8% on O5 (mostly p) and 7% on O1 (mostly p), and 2% on the half of the atoms that is furthest from the defect.", "bonds_and_near_distances_that_change_most_Å_from_-1_to_-2": ["Al4–O6 2.015 → 2.280", "O1–Al4 2.067 → 2.198", "Al4–O7 1.863 → 1.991", "Al6–O1 1.949 → 1.829", "O1–Al5 1.876 → 1.761", "O2–Si1 1.764 → 1.878"], "columns": "atom | place at x = 0, in Å from the defect's middle | move to x = 1, in Å | moments at x = 0 and 1, in μB | Bader charges likewise", "nearest_atoms": ["N1 | 0.79 0.06 -0.28 | -0.07 0.02 0.02 | 0.04 0.00 | -2.41 -2.41", "Si1 | -0.79 -0.06 0.28 | -0.13 0.10 0.00 | 0.45 0.00 | 2.46 1.75", "O1 | -1.74 1.30 -0.31 | 0.03 0.13 -0.24 | 0.06 0.00 | -1.74 -1.75", "O2 | -1.56 -1.53 -0.32 | 0.01 -0.08 -0.04 | 0.06 0.00 | -1.74 -1.74", "Al1 | 1.54 -1.44 -1.07 | -0.04 0.03 0.03 | 0.00 0.00 | 2.57 2.57", "Al2 | 1.54 1.28 -1.55 | -0.02 0.00 0.01 | 0.01 0.00 | 2.58 2.57", "Al3 | 1.49 1.28 1.09 | -0.02 -0.01 0.01 | 0.01 0.00 | 2.58 2.58", "O3 | -0.04 1.29 2.07 | 0.05 0.01 0.08 | 0.07 0.00 | -1.70 -1.71", "O4 | -0.09 -1.45 2.06 | -0.02 0.01 0.01 | 0.07 0.00 | -1.70 -1.71", "O5 | -2.46 -0.02 2.12 | -0.10 0.02 0.34 | 0.09 0.00 | -1.70 -1.73", "Al4 | -3.21 1.27 1.14 | 0.19 -0.17 0.04 | 0.01 0.00 | 2.59 2.56", "Al5 | -0.81 2.72 -1.11 | 0.03 0.07 -0.07 | 0.01 0.00 | 2.59 2.58", "Al6 | -3.23 1.32 -1.57 | 0.02 0.06 -0.03 | 0.01 0.00 | 2.59 2.59", "O6 | -3.94 2.55 -0.23 | -0.01 0.02 -0.06 | 0.00 0.00 | -1.72 -1.72", "O7 | -4.90 1.20 1.93 | 0.03 -0.02 0.00 | 0.00 0.00 | -1.73 -1.72"]}, "curves_in_HSE06": {"columns": "x | Q in u½Å | the cell's energy in eV above its own minimum, of N_O–Si_Al(-1) | of N_O–Si_Al(-2). Brackets mark a point that the curve leaves out, as one charge's electrons are changing their state there or before it, and a dash one that wasn't obtained.", "points": ["-1.04 | -3.10 | 2.613 | (4.151)", "-0.78 | -2.32 | 1.413 | (3.059)", "-0.52 | -1.56 | 0.615 | (2.291)", "-0.27 | -0.80 | 0.154 | (1.721)", "0.00 | 0.00 | 0.000 | 1.238", "0.25 | 0.75 | 0.126 | 0.812", "0.50 | 1.50 | 0.487 | 0.414", "0.75 | 2.24 | 1.075 | 0.115", "1.00 | 2.99 | 1.898 | 0.000", "1.28 | 3.84 | 3.136 | 0.176", "1.52 | 4.53 | 4.413 | 0.620", "1.76 | 5.26 | 5.996 | 1.416", "2.01 | 6.00 | 7.856 | 2.615"]}, "host_crystal": {"primitive_cell_Å": ["-4.7596 0.0000 0.0000", "2.3798 -4.1219 0.0000", "-2.3798 1.3740 4.3321"], "supercell_matrix": [[-2, -3, -1], [0, 2, -1], [3, 0, -1]], "nearest_image_Å": 12.7, "means_over_directions_in_r²SCAN": {"optical_permittivity": 3.1, "static_permittivity": 10.1, "mean_longitudinal_optical_phonon_meV": 108}, "masses_of_one_band_and_valley_in_HSE06": {"electron": {"density_of_states": 0.38, "harmonic_mean": 0.38}, "hole": {"density_of_states": 2.1, "harmonic_mean": 0.9}}}, "notes_on_the_results": {"notes_with_values_in_HSE06_unless_they_name_another_method": ["N_O–Si_Al(-1) is never the lowest charge (a negative U), by at least 0.49 eV: 0 and -2 are equal at 7.27 eV from the valence band's edge.", "This N_O–Si_Al(-2) lies 0.68 eV above the lowest that was found at that charge, and so is metastable. The level between the two charges' lowest states is at 6.78 eV from the valence band's edge."]}, "run_times": ["HSE06 relaxation and search for lower electronic states in our DFT code, 4 runs (190 atoms): 20 to 42 s each on one H100.", "HSE06 in our DFT code: both charges' relaxations, the points of both curves, and the searches for lower electronic states (190 atoms): 164 s on one H100.", "HSE06 relaxation of the perfect supercell, and band edges in the primitive cell, in our DFT code (190 atoms): 22 s on one H200.", "HSE06 electron–phonon couplings with the band edges in our DFT code (190 atoms): 102 s on one H100.", "DD-r²SCAN in our DFT code: both charges' relaxations, the points of both curves, and the searches for lower electronic states (190 atoms): 202 s on one H100.", "DD-r²SCAN relaxation of the perfect supercell, and band edges in the primitive cell, in our DFT code (190 atoms): 14 s on one H200.", "HISS in our DFT code: both charges' relaxations, the points of both curves, and the searches for lower electronic states (190 atoms): 218 s on one H100.", "HISS relaxation of the perfect supercell, and band edges in the primitive cell, in our DFT code (190 atoms): 28 s on one H200.", "r²SCAN in our DFT code: both charges' relaxations, the points of both curves, and the searches for lower electronic states (190 atoms): 954 s on 32 vCPUs (AMD EPYC 9755).", "r²SCAN relaxation of the perfect supercell, and band edges in the primitive cell, in our DFT code (190 atoms): 12 s on 32 vCPUs (AMD EPYC)."]}